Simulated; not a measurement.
{"formula": "CsSnI3", "space_group": "Pnma", "property": "orbital make-up of the electronic states", "method": {"name": "r²SCAN+rVV10, with Löwdin's projections of the states", "program": "our DFT code", "known_error": "In our tests on 61 crystals, our DFT code and VASP agreed within 0.05 eV on a centre and 1 point on a share nine times in ten, but another choice of orbitals often changes a share by 10 to 60% of itself, and typically moves a centre by 0.1 eV, or by 0.3 for an early metal's d and 0.7 for a metal's p."}, "notes": ["Our DFT code projects the states on free atoms' orbitals, made orthogonal by Löwdin's method, and our own script averages over energy, so counts and shares are approximate.", "A shell's centre is the mean energy of the middle 80% of its filled states, over all its element's atoms, and its marks are the means around their 10% and 90% points. Its count includes its share of the bonds, so a formally empty shell has one too.", "Energies are from the valence-band top, and states are counted down to −17 eV. A shell may have gaps between its marks, so its centre is a mean and needn't be a level. Weight in a distant band can pull a mark far out, and the centre too.", "The shares of the highest filled and the lowest empty state are means over any states that are degenerate with them. Those within 0.3 eV can differ, since a flatter band nearby can outweigh that state.", "The rest of the states lies in shells that aren't named, such as most elements' outer s, or in no orbital, as between the atoms. Most metals' empty p shells aren't projected on, so their neighbours' counts and shares take in part of that weight.", "The empty d shell of Cs isn't projected on, so the other atoms' shares take in part of that weight.", "These states are calculated without spin–orbit coupling, which would split Cs 5p, I 5p and Sn 5p.", "The remaining notes are on the crystal's structure and ground state.", "The gap of a halide in r²SCAN+rVV10 is typically 25 to 35% too narrow, by our tests.", "With spin–orbit coupling a gap in r²SCAN+rVV10 is usually too narrow, so it needn't be nearer the real one than the gap without."], "caution": "The crystal's structure or ground state is in some doubt; see the notes after the results.", "structure": {"cell": {"a": 10.393, "b": 4.711, "c": 17.707}, "sites": [["Cs", "4c", 0.0856, 0.25, 0.1694], ["Sn", "4c", 0.3442, 0.25, 0.9383], ["I", "4c", 0.204, 0.25, 0.791], ["I", "4c", 0.3349, 0.25, 0.4993], ["I", "4c", 0.4678, 0.25, 0.1183]], "relaxed_in": "r²SCAN+rVV10", "starting_structure": "a measured one from the Crystallography Open Database"}, "values": {"filled_shells": {"Cs 5p": {"electrons_per_atom": 6.0, "centre_eV": -7.98, "lower_mark_eV": -8.1, "upper_mark_eV": -7.9}, "Sn 5s": {"electrons_per_atom": 2.0, "centre_eV": -5.37, "lower_mark_eV": -7.6, "upper_mark_eV": -0.3}, "Sn 5p": {"electrons_per_atom": 1.7, "centre_eV": null, "lower_mark_eV": null, "upper_mark_eV": -1.9}, "I 5p": {"electrons_per_atom": 5.4, "centre_eV": -1.89, "lower_mark_eV": -3.5, "upper_mark_eV": -0.9}}, "shares_within_0.3_eV_of_the_valence_band_top_percent": {"I 5p": 74, "Sn 5s": 22, "Sn 5p": 2, "the rest": 2}, "shares_within_0.3_eV_of_the_conduction_band_bottom_percent": {"Sn 5p": 73, "I 5p": 15, "the rest": 12}, "shares_of_the_highest_filled_state_percent": {"I 5p": 75, "Sn 5s": 23, "Sn 5p": 1, "the rest": 1}, "shares_of_the_lowest_empty_state_percent": {"Sn 5p": 76, "I 5p": 10, "the rest": 14}}, "ground_state": {"method": "r²SCAN+rVV10", "program": "our DFT code", "energy_above_hull_meV_per_atom": 0, "magnetic_order": "none"}, "notes_on_the_results": {"notes": ["Part of Sn 5p lies far down, among the s bands, which pull its lower mark down to −11.0 eV, and can pull its centre too, which comes out at −3.54 eV, so neither is given as a value.", "The highest energy at which Cs 5p holds most of the states is −7.88 eV, and the next band begins 1.15 eV above that.", "The remaining notes are on the crystal's structure and ground state.", "The ground state's band edges weren't searched for again with spin–orbit coupling, so its gap with that may be too wide."]}, "run_times": {"this_property": ["Our DFT code, r²SCAN+rVV10 single point with density of states (20 atoms, 54 k-points, 288-point k-mesh for the density of states): 2.0 min on 16 vCPUs (AMD EPYC)."]}}